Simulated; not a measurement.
{"material": "amorphous SiO₂/largely crystalline HfO₂ with an oxide layer of 75% Tb and 25% Ca", "family": "dipole layers between amorphous silica and largely crystalline hafnia", "design": {"dopant": "Tb", "codopant": "Ca", "share": 25}, "added_cations_1e14_per_cm2": {"Ca": 1.81, "Tb": 5.44}, "method": "Learned potentials made this structure. NEP89 quenched the two films, and PET-MAD relaxed them, and then, with every mass set to 25 u, melted the middle of the stack at 5000 K, held it at 3200 K for 4.5 ps, cooled it to 1400 K in 9 ps and then to 100 K, and relaxed it. r²SCAN in our DFT code at 500 eV (PAW, Γ point, dipole correction) then relaxed it for up to 12 steps, towards 0.12 eV/Å. Atoms tagged 0 stayed where the potentials put them, and those tagged 2 moved as one body. The undoped stacks' and crystalline oxides' values were calculated beforehand in our DFT code, with the same PAW files. A threshold shift is the vacuum step of a blank, which is the same stack with a layer of HfO₂, less this stack's. The learned potential is poor for open 4f shells, so it melted Y in place of Tb, and only the DFT relaxation tells the two apart. There Tb is trivalent, with its 4f electrons held in the core, so their levels are left out of the gap.", "check_against_measurements": "This method missed its check: for six elements, differences between mean shifts were 0.32 V off, where 0.25 was allowed and predicting no change gives 0.44. That supports a large change's direction, and not its size. The other quantities are unchecked. No measured shift was compared for Ca. No measured shift was compared for Tb.", "limits": "There is no silicon channel, gate metal or fixed charge, and the layer was put at the interface by hand. The potentials have no explicit long-range electrostatics. PET-MAD's energies favour large dipoles more than r²SCAN's do, so it probably exaggerates differences between layers. The slab's free faces can set its gap. The melt's height is fixed by an assumed volume for each oxide, which the added thickness mostly repeats.", "note": "This is one small glass. Its step scatters from glass to glass by 0.6 to 1.2 V, depending on the layer, so only the mean of many is a prediction. A state's shares are as our DFT code divides it among the atoms, and another division would give other shares.", "caution": "Some of these results are doubtful; see the notes after them.", "zero_of_the_shifts": "The blank only adds HfO₂ to HfO₂, which should shift nothing, yet its vacuum step lies 0.26 ± 0.05 V from that of the stack with no layer, for an unknown cause. So the zero of these shifts is unsure by about that much, and those from the blank were mostly more negative than the measured ones.", "threshold_shift_of_all_cells_V": {"mean": -0.544, "standard_error": 0.074, "cells": 127, "mean_from_the_stack_with_no_layer": -0.282}, "r2SCAN": {"vacuum_step_hafnia_less_silica_eV": -1.112, "slab_gap_eV": 3.96, "highest_filled_state_shares": {"O": 0.94, "Si": 0.04, "Hf": 0.0, "Tb": 0.0, "Ca": 0.02}, "lowest_empty_state_shares": {"O": 0.42, "Si": 0.0, "Hf": 0.49, "Tb": 0.09, "Ca": 0.0}, "threshold_shift_V": 0.146, "largest_force_left_eV_per_angstrom": 0.119, "dopants": {"Ca": {"effective_coordination_number": 5.36, "oxygen_bond_angstrom": 2.372, "share_of_its_oxygens_on_Si": 0.69, "share_of_its_oxygens_on_Hf": 0.46}, "Tb": {"effective_coordination_number": 5.8, "oxygen_bond_angstrom": 2.306, "share_of_its_oxygens_on_Si": 0.42, "share_of_its_oxygens_on_Hf": 0.84}}, "Si_O_Si_bridges": 39, "oxygens_on_one_Si": 18, "O_O_bonds": 0}, "HSE06_on_that_structure": {"vacuum_step_hafnia_less_silica_eV": -1.244, "slab_gap_eV": 5.018}, "structure_from_the_learned_potentials": {"cell_angstrom": [10.5, 10.5, 29.0], "elements": "O Si Si Si O O O Si O O O O O O O Si O O Si Si O O Si O O Si O O Si O Si O Si O Si O O O Si O O O O O Si Si O O O Si O O O O Si O O Si O O O O O Si O Si O Si Si Si O O O O Hf O O O Hf Hf O Hf O Hf Hf O O Hf O O O O Hf O O O O Hf Hf O O O Hf O O Hf O O O O Hf O Hf Hf O O Hf Hf Hf O O O O O O O O O Hf O O Hf Hf Hf Hf O O O O Hf O O O O O Tb O Tb O O Ca O O Ca Tb Tb O Tb O Tb O O O", "tags": "0001010110010101001110110111000101111000000100001001010101111010110001011212121111122222121211121222222211212221121212112122121111212212112221111111111111111111111", "positions_angstrom": [[7.743, 0.365, 5.539], [9.655, 6.299, 8.158], [7.18, 1.645, 6.414], [9.934, 7.408, 10.864], [1.966, 5.513, 5.741], [2.727, 3.81, 9.669], [10.245, 7.582, 7.373], [2.015, 8.919, 10.179], [1.492, 10.286, 10.897], [6.762, 8.245, 5.344], [7.498, 1.3, 7.992], [9.596, 0.571, 10.138], [8.402, 5.485, 7.507], [6.18, 1.567, 13.914], [0.429, 5.288, 8.079], [7.764, 1.654, 13.495], [3.124, 0.401, 6.765], [3.268, 7.054, 7.503], [1.325, 5.964, 12.736], [3.844, 6.813, 11.12], [6.043, 6.081, 14.556], [9.973, 4.476, 5.787], [6.101, 7.176, 13.338], [7.594, 6.91, 12.772], [5.882, 6.712, 7.332], [0.86, 3.626, 14.594], [9.132, 8.741, 11.379], [7.217, 10.079, 10.103], [1.796, 0.036, 7.635], [5.55, 1.588, 6.214], [4.544, 6.226, 8.09], [0.841, 7.844, 10.21], [3.195, 3.532, 8.182], [9.16, 6.674, 9.659], [3.372, 3.45, 16.339], [0.718, 2.002, 14.441], [0.74, 7.97, 17.687], [1.057, 1.199, 8.53], [6.973, 10.341, 8.541], [4.412, 6.795, 5.205], [4.245, 4.676, 7.708], [9.366, 8.758, 5.353], [4.045, 2.17, 8.29], [4.939, 6.758, 12.269], [7.913, 9.271, 5.934], [8.308, 4.665, 6.11], [7.144, 5.593, 5.306], [2.264, 9.379, 8.681], [2.24, 4.01, 15.319], [2.872, 6.86, 5.926], [5.365, 10.351, 8.183], [4.523, 6.396, 9.712], [7.734, 9.245, 7.582], [7.502, 8.636, 17.636], [6.051, 6.814, 5.72], [0.908, 2.028, 11.387], [7.751, 3.126, 6.084], [8.544, 10.225, 11.016], [3.308, 1.139, 12.761], [3.289, 8.344, 10.967], [10.361, 6.411, 12.082], [1.903, 3.441, 7.17], [1.052, 4.37, 13.123], [0.908, 4.65, 6.647], [2.579, 5.867, 11.646], [2.365, 7.742, 18.036], [0.64, 10.018, 6.664], [0.274, 8.526, 6.173], [4.538, 0.976, 7.332], [0.652, 1.042, 10.135], [1.712, 7.989, 5.535], [8.169, 0.394, 12.446], [6.104, 4.142, 20.182], [2.215, 5.818, 21.974], [6.499, 1.991, 16.124], [10.188, 2.323, 21.767], [0.405, 9.603, 13.533], [2.216, 9.318, 21.977], [5.195, 2.119, 19.581], [4.03, 5.26, 19.52], [8.307, 1.112, 14.958], [0.13, 5.812, 19.545], [1.034, 0.839, 20.158], [3.681, 9.317, 23.374], [6.346, 0.574, 22.272], [7.461, 2.325, 21.975], [4.933, 5.823, 21.79], [6.346, 7.572, 22.272], [4.766, 3.221, 15.544], [4.976, 0.571, 23.747], [1.066, 4.053, 20.085], [7.791, 4.074, 23.791], [0.679, 9.489, 19.392], [8.271, 2.015, 17.448], [3.528, 3.374, 19.699], [7.458, 9.324, 21.977], [10.321, 5.591, 17.595], [3.681, 2.317, 23.374], [8.938, 2.322, 23.355], [10.23, 7.572, 23.722], [7.79, 0.575, 23.79], [10.186, 5.821, 21.767], [3.68, 5.817, 23.372], [4.933, 9.323, 21.791], [2.485, 6.35, 18.857], [3.251, 10.443, 17.209], [2.533, 7.567, 23.79], [9.712, 9.23, 16.047], [2.533, 4.067, 23.79], [4.976, 7.569, 23.747], [1.101, 0.567, 22.255], [3.114, 8.172, 16.665], [1.884, 2.299, 19.003], [1.101, 4.067, 22.252], [3.701, 0.947, 18.994], [2.533, 0.567, 23.795], [7.273, 5.822, 19.467], [8.938, 5.821, 23.354], [9.018, 4.056, 17.179], [5.842, 2.762, 17.881], [10.231, 4.069, 23.723], [8.93, 7.149, 19.331], [10.228, 0.572, 23.723], [4.976, 4.071, 23.748], [6.561, 7.622, 20.224], [4.934, 2.324, 21.791], [6.652, 0.602, 20.005], [1.231, 0.143, 17.658], [7.54, 9.21, 19.457], [7.722, 5.707, 17.46], [2.216, 2.316, 21.976], [1.436, 0.696, 13.07], [1.1, 7.568, 22.252], [8.937, 9.322, 23.355], [9.128, 7.472, 17.081], [7.46, 5.823, 21.975], [8.813, 4.31, 19.403], [3.704, 4.636, 17.394], [7.791, 7.572, 23.789], [6.346, 4.073, 22.273], [10.186, 9.322, 21.767], [2.616, 10.29, 15.098], [0.078, 2.62, 18.046], [7.408, 3.856, 15.757], [8.214, 3.093, 13.01], [9.978, 0.885, 16.422], [5.46, 6.085, 18.525], [9.066, 2.046, 19.712], [9.029, 6.818, 15.23], [1.692, 6.854, 13.976], [8.618, 8.816, 13.951], [9.285, 10.237, 19.168], [5.084, 0.422, 16.304], [2.826, 3.304, 11.656], [5.717, 5.184, 16.471], [1.261, 8.5, 15.246], [0.85, 7.622, 20.227], [4.656, 0.008, 14.105], [10.001, 4.077, 15.328], [8.217, 5.117, 13.983], [2.725, 2.144, 17.051], [2.749, 9.05, 18.925], [5.937, 8.73, 13.782]]}, "structure_after_r2SCAN": {"cell_angstrom": [10.5, 10.5, 29.0], "elements": "O Si Si Si O O O Si O O O O O O O Si O O Si Si O O Si O O Si O O Si O Si O Si O Si O O O Si O O O O O Si Si O O O Si O O O O Si O O Si O O O O O Si O Si O Si Si Si O O O O Hf O O O Hf Hf O Hf O Hf Hf O O Hf O O O O Hf O O O O Hf Hf O O O Hf O O Hf O O O O Hf O Hf Hf O O Hf Hf Hf O O O O O O O O O Hf O O Hf Hf Hf Hf O O O O Hf O O O O O Tb O Tb O O Ca O O Ca Tb Tb O Tb O Tb O O O", "tags": "0001010110010101001110110111000101111000000100001001010101111010110001011212121111122222121211121222222211212221121212112122121111212212112221111111111111111111111", "positions_angstrom": [[7.743, 0.365, 5.539], [9.655, 6.299, 8.158], [7.18, 1.645, 6.414], [9.953, 7.446, 10.862], [1.966, 5.513, 5.741], [2.706, 3.858, 9.639], [10.245, 7.582, 7.373], [2.025, 8.958, 10.185], [1.518, 10.331, 10.888], [6.762, 8.245, 5.344], [7.498, 1.3, 7.992], [9.634, 0.682, 10.109], [8.402, 5.485, 7.507], [6.352, 1.8, 13.747], [0.429, 5.288, 8.079], [7.942, 1.809, 13.351], [3.124, 0.401, 6.765], [3.268, 7.054, 7.503], [1.43, 6.05, 12.65], [3.921, 6.911, 11.082], [6.289, 6.266, 14.391], [9.973, 4.476, 5.787], [6.297, 7.323, 13.153], [7.745, 7.006, 12.507], [5.882, 6.712, 7.332], [1.042, 3.752, 14.488], [9.236, 8.838, 11.326], [7.254, 10.1, 10.097], [1.796, 0.036, 7.635], [5.55, 1.588, 6.214], [4.544, 6.226, 8.09], [0.885, 7.85, 10.234], [3.195, 3.532, 8.182], [9.189, 6.689, 9.663], [3.576, 3.647, 16.17], [0.92, 2.13, 14.386], [0.99, 8.158, 17.498], [1.057, 1.199, 8.53], [6.973, 10.341, 8.541], [4.412, 6.795, 5.205], [4.245, 4.676, 7.708], [9.366, 8.758, 5.353], [4.045, 2.17, 8.29], [5.04, 6.915, 12.203], [7.913, 9.271, 5.934], [8.308, 4.665, 6.11], [7.144, 5.593, 5.306], [2.264, 9.379, 8.681], [2.426, 4.195, 15.167], [2.872, 6.86, 5.926], [5.365, 10.351, 8.183], [4.586, 6.446, 9.691], [7.734, 9.245, 7.582], [7.678, 8.818, 17.46], [6.051, 6.814, 5.72], [1.018, 2.099, 11.373], [7.751, 3.126, 6.084], [8.61, 10.297, 10.96], [3.499, 1.255, 12.559], [3.339, 8.429, 10.94], [10.41, 6.453, 12.086], [1.903, 3.441, 7.17], [1.192, 4.45, 13.003], [0.908, 4.65, 6.647], [2.673, 5.946, 11.563], [2.616, 7.944, 17.848], [0.64, 10.018, 6.664], [0.274, 8.526, 6.173], [4.538, 0.976, 7.332], [0.7, 1.109, 10.143], [1.712, 7.989, 5.535], [8.259, 0.486, 12.377], [6.359, 4.33, 19.982], [2.48, 6.034, 21.768], [6.694, 2.205, 15.944], [10.453, 2.539, 21.561], [0.524, 9.752, 13.448], [2.481, 9.535, 21.771], [5.434, 2.328, 19.382], [4.231, 5.446, 19.329], [8.455, 1.285, 14.83], [0.375, 6.026, 19.34], [1.278, 1.044, 19.957], [3.946, 9.533, 23.168], [6.611, 0.79, 22.066], [7.726, 2.541, 21.769], [5.198, 6.039, 21.584], [6.611, 7.788, 22.067], [4.962, 3.439, 15.366], [5.241, 0.787, 23.541], [1.338, 4.277, 19.873], [8.057, 4.29, 23.585], [0.924, 9.695, 19.198], [8.458, 2.232, 17.294], [3.774, 3.55, 19.541], [7.723, 9.54, 21.771], [10.531, 5.798, 17.399], [3.946, 2.533, 23.168], [9.203, 2.538, 23.149], [10.495, 7.789, 23.516], [8.055, 0.791, 23.584], [10.452, 6.038, 21.561], [3.945, 6.033, 23.166], [5.198, 9.539, 21.585], [2.709, 6.556, 18.669], [3.48, 10.636, 17.021], [2.798, 7.783, 23.584], [9.894, 9.389, 15.925], [2.798, 4.284, 23.584], [5.242, 7.785, 23.541], [1.366, 0.784, 22.049], [3.368, 8.374, 16.477], [2.118, 2.508, 18.815], [1.366, 4.283, 22.046], [3.957, 1.14, 18.783], [2.798, 0.783, 23.589], [7.496, 6.028, 19.297], [9.203, 6.037, 23.149], [9.219, 4.253, 17.021], [6.037, 3.001, 17.685], [10.497, 4.285, 23.517], [9.164, 7.364, 19.134], [10.494, 0.788, 23.517], [5.242, 4.287, 23.542], [6.807, 7.838, 20.028], [5.199, 2.54, 21.585], [6.943, 0.838, 19.805], [1.475, 0.33, 17.453], [7.782, 9.413, 19.258], [7.927, 5.89, 17.306], [2.481, 2.532, 21.77], [1.651, 0.791, 13.042], [1.366, 7.784, 22.046], [9.202, 9.538, 23.149], [9.328, 7.654, 16.91], [7.725, 6.039, 21.769], [9.065, 4.531, 19.233], [3.893, 4.817, 17.247], [8.056, 7.788, 23.583], [6.611, 4.289, 22.067], [10.451, 9.538, 21.561], [2.8, 10.457, 14.856], [0.29, 2.805, 17.884], [7.614, 4.056, 15.581], [8.466, 3.208, 12.844], [10.151, 1.058, 16.304], [5.671, 6.292, 18.381], [9.261, 2.235, 19.547], [9.2, 6.991, 15.066], [1.843, 6.955, 13.86], [8.77, 8.982, 13.863], [9.536, 10.427, 18.909], [5.278, 0.629, 16.088], [2.964, 3.38, 11.603], [5.928, 5.387, 16.308], [1.449, 8.643, 15.114], [1.092, 7.835, 20.029], [4.89, 0.162, 13.89], [10.193, 4.235, 15.195], [8.441, 5.272, 13.765], [2.938, 2.333, 16.866], [2.992, 9.252, 18.739], [6.208, 8.886, 13.588]]}, "notes_on_the_results": {"known_limit": "Where our DFT code holds a lanthanide's 4f shell in the core, it uses pslibrary's PAW files with an added f projector. That projector was set by agreement with VASP, so a repeat in VASP isn't wholly independent. "}, "run_times": ["melt and quench of 2 cells with the learned potential PET-MAD, 64 runs (163 atoms): 2,043 to 5,479 s each on 4 vCPUs (AMD EPYC, Intel Xeon).", "r²SCAN relaxation in our DFT code, 127 runs (163 atoms): 131 to 1,026 s each on 16 vCPUs (AMD EPYC, Intel Xeon).", "HSE06 single point in our DFT code, 4 runs (163 atoms): 568 to 912 s each on 16 vCPUs (AMD EPYC, Intel Xeon)."]}